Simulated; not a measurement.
{"material": "amorphous Sb₁₇Ga₇Se₆₀.₈Te₁₅.₂", "family": "chalcogenide glasses", "design": {"Ge": 0, "As": 0, "Sb": 17, "Si": 0, "Ga": 7, "chalcogens": {"Se": 80, "Te": 20}}, "nominal_atomic_percent": {"Sb": 17, "Ga": 7, "Se": 60.8, "Te": 15.2}, "method": "One small cell of this glass, which a learned potential quenched from the melt. r²SCAN-D3 in the DFT code relaxed the atoms without spin, in a cell whose volume the potential had set, and HSE06 was run on the result. A gap lies between a cell's highest filled and lowest empty levels at Γ. The gap without tail states leaves about four orbitals per hundred atoms out of each band. The formation energy is from the elements' crystals, with no correction. The quench is many orders of magnitude faster than any real melt's, and the glass has no hydrogen or pores, so a deposited film may be denser or lighter. This composition may crystallise or unmix when it is really melted. In tests r²SCAN-D3 lowered the potential's resting cells by 20 to 75 meV/atom, so the potential's structures are approximate. No glass with Sb and without Ge was compared with measurements. In such selenides this potential has given Sb four Se at 2.72 Å, where measured Ge–Ga–Sb–Se glasses have three at 2.58 Å, so this network may be its artefact.", "check_against_measurements": "None of these values has been checked against measurements.", "atoms_in_the_cell": {"Ga": 6, "Sb": 14, "Se": 49, "Te": 12}, "shows_crystalline_order": false, "formation_energy_ev_per_atom": -0.138, "relaxation": {"converged": true, "steps": 31, "energy_change_ev": -3.725, "largest_force_left_ev_per_angstrom": 0.062}, "structure_from_the_learned_potential": {"cubic_cell_side_angstrom": 13.533, "positions_angstrom": {"Ga": [[5.418, 11.92, 1.033], [8.144, 10.544, 0.497], [8.158, 12.93, 11.897], [10.415, 2.739, 7.597], [4.346, 1.569, 1.789], [4.709, 0.515, 11.845]], "Sb": [[0.317, 13.131, 3.007], [7.291, 9.274, 8.85], [8.722, 5.106, 4.507], [2.547, 4.406, 3.173], [1.188, 10.166, 0.969], [6.088, 4.9, 1.829], [7.675, 9.708, 3.858], [0.395, 9.97, 5.236], [2.63, 3.399, 12.553], [10.511, 3.948, 0.559], [12.002, 10.91, 11.587], [5.835, 7.578, 11.692], [1.151, 13.153, 7.107], [8.286, 2.746, 10.774]], "Se": [[3.948, 6.371, 10.291], [9.667, 9.896, 2.148], [5.206, 3.1, 3.524], [12.196, 11.298, 3.705], [2.021, 2.033, 1.206], [5.33, 9.799, 10.471], [0.017, 3.896, 12.211], [7.859, 7.122, 10.164], [11.735, 8.751, 9.8], [9.406, 9.558, 5.955], [2.118, 8.856, 7.286], [6.469, 13.453, 10.303], [2.203, 11.806, 4.881], [4.497, 13.008, 2.896], [9.896, 1.06, 11.928], [13.499, 1.157, 9.101], [2.428, 8.311, 13.097], [2.913, 1.871, 6.387], [5.173, 11.825, 6.986], [12.0, 4.129, 6.34], [7.629, 12.957, 0.772], [3.908, 12.038, 12.781], [3.718, 5.838, 1.339], [11.262, 6.271, 7.021], [8.739, 2.066, 5.941], [1.416, 8.598, 2.979], [11.826, 0.37, 1.313], [10.545, 6.711, 3.534], [8.74, 2.744, 2.095], [6.031, 9.584, 1.284], [5.598, 2.175, 13.343], [1.05, 11.262, 10.928], [9.91, 6.399, 1.31], [6.672, 6.538, 3.797], [7.62, 12.3, 4.231], [8.904, 6.206, 6.87], [12.503, 3.62, 2.579], [5.897, 7.821, 7.135], [8.882, 10.61, 11.732], [3.208, 6.174, 5.025], [10.066, 4.084, 9.511], [0.692, 7.063, 7.662], [2.7, 1.435, 10.89], [8.373, 4.646, 12.529], [0.007, 5.513, 10.521], [12.894, 11.23, 7.413], [11.69, 6.883, 11.177], [12.341, 9.473, 0.182], [0.229, 5.569, 2.478]], "Te": [[13.177, 1.372, 5.088], [5.155, 4.15, 9.889], [4.898, 9.594, 5.63], [5.298, 1.527, 7.014], [1.862, 8.84, 10.689], [9.153, 12.047, 6.261], [2.06, 4.983, 6.927], [10.213, 1.493, 3.878], [6.082, 4.208, 7.313], [13.162, 13.504, 12.741], [3.294, 11.908, 8.727], [11.219, 0.347, 8.421]]}}, "structure_relaxed_by_dft": {"cubic_cell_side_angstrom": 13.533, "positions_angstrom": {"Ga": [[5.165, 11.946, 1.171], [7.977, 10.559, 0.722], [7.934, 12.827, 12.043], [10.719, 2.637, 7.046], [4.444, 1.56, 1.913], [4.584, 0.446, 11.901]], "Sb": [[0.48, 13.259, 2.474], [6.993, 9.338, 9.003], [9.006, 4.984, 4.569], [2.719, 4.549, 3.207], [0.712, 10.307, 0.803], [6.325, 4.87, 1.841], [7.454, 9.52, 3.887], [13.479, 10.069, 4.938], [3.263, 3.818, 12.858], [10.306, 3.847, 0.289], [11.443, 10.942, 11.546], [6.067, 7.254, 11.77], [1.373, 13.001, 7.099], [8.586, 2.427, 10.391]], "Se": [[4.232, 5.946, 10.343], [9.476, 9.747, 2.316], [5.363, 3.134, 3.509], [12.142, 11.837, 3.598], [2.23, 2.343, 1.212], [5.149, 9.461, 10.835], [0.148, 4.533, 12.774], [7.935, 7.08, 10.023], [11.478, 8.935, 9.714], [9.79, 9.293, 5.637], [2.079, 8.938, 8.553], [6.311, 13.367, 10.387], [2.091, 11.517, 5.013], [4.411, 13.076, 3.105], [9.833, 0.808, 11.961], [0.191, 1.289, 9.253], [2.337, 8.579, 13.156], [2.938, 1.505, 6.506], [4.996, 11.541, 7.332], [11.947, 4.445, 5.943], [7.392, 12.961, 0.867], [3.54, 12.205, 12.994], [3.978, 5.959, 1.32], [11.253, 6.227, 7.338], [9.113, 1.398, 5.792], [0.883, 8.718, 2.858], [12.077, 0.583, 1.015], [10.725, 6.348, 3.139], [8.829, 2.892, 2.304], [5.83, 9.629, 1.48], [5.543, 2.266, 13.338], [0.658, 11.481, 11.263], [9.792, 6.33, 1.017], [6.869, 6.329, 3.899], [7.245, 12.039, 4.749], [9.079, 6.883, 6.653], [12.647, 3.589, 2.892], [5.907, 7.81, 7.182], [8.61, 10.463, 11.926], [3.247, 6.613, 4.866], [10.684, 3.429, 9.285], [0.833, 7.041, 7.685], [2.805, 1.888, 10.864], [8.432, 4.393, 12.133], [13.429, 5.797, 10.845], [12.246, 11.455, 7.779], [11.205, 6.863, 10.86], [11.963, 9.352, 13.507], [0.369, 5.397, 1.983]], "Te": [[0.68, 2.062, 4.307], [5.444, 3.776, 9.838], [4.201, 9.405, 6.015], [5.496, 1.205, 6.754], [0.961, 8.916, 10.965], [9.292, 11.697, 6.27], [2.609, 5.39, 6.991], [10.423, 1.093, 3.345], [5.974, 3.883, 7.098], [0.478, 1.124, 11.883], [3.113, 11.848, 9.051], [11.53, 0.263, 8.528]]}}, "run_times": ["a learned potential's quench at 0.5 K/ps in LAMMPS, 4 melts to a run, 4 runs (400 to 401 atoms): 4,272 to 9,099 s each on 4 vCPUs (AMD EPYC).", "a learned potential's quench of 6 small cells in LAMMPS (81 atoms): 324 s on 4 vCPUs (AMD EPYC).", "r²SCAN-D3 relaxation, 6 runs (77 to 81 atoms): 365 to 528 s each on 16 vCPUs (Intel Xeon).", "r²SCAN-D3 single point, 6 runs (77 to 81 atoms): 15 to 23 s each on 16 vCPUs (Intel Xeon).", "HSE06 single point, 6 runs (77 to 81 atoms): 50 to 72 s each on 16 vCPUs (Intel Xeon)."]}